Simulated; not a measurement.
{"formula": "C21H14BrClN2", "space_group": "P-1", "property": "point defect", "of": {"defect": "O on Cl's site"}, "method": {"name": "HSE06 supercell at one k-point, with the atoms held where r²SCAN+rVV10 left them after a search in PBEsol, and corrected for its size", "program": "VASP 6.6.1, with our DFT code for the band gap and the permittivities, and pydefect 0.10.1 for the correction"}, "notes": ["Charges from +1 to −1 were calculated, in a supercell of 156 atoms whose images lie 10.3 Å apart. There, at one mean-value k-point, away from Γ, VASP relaxed nine defect structures with PBEsol, and then, with r²SCAN+rVV10, the best at each charge that the defect held. A relaxation stops, often at its first step in the second functional, once it is predicted to gain under 4 meV more in the first or 8 meV in the second, and that gain is counted. One that runs out of steps may have up to 50 meV left. The size correction (after Kumagai and Oba) uses a static permittivity of 2.6 to 4.2 by axis.", "Only the nearest neighbours are listed, so longer bonds may be left out.", "The remaining notes are on the crystal's structure and ground state.", "In a crystal of molecules, the gap in r²SCAN+rVV10 was typically 35 to 45% narrower than by G₀W₀ in our tests."], "caution": "Some of these results are doubtful; see the notes after them.", "values": {"host_band_gap_eV": 4.02, "stable_charges": [0, -1], "transition_levels": [{"charges": "0/-1", "above_valence_band_eV": 2.27, "below_conduction_band_eV": 1.75}]}, "structure": {"cell": {"a": 5.809, "b": 8.802, "c": 16.182, "alpha": 85.43, "beta": 85.9, "gamma": 87.03}, "sites": [["C", "2i", 0.0049, 0.2645, 0.3325], ["C", "2i", 0.026, 0.6347, 0.2248], ["C", "2i", 0.0442, 0.0752, 0.851], ["C", "2i", 0.0648, 0.6368, 0.7327], ["C", "2i", 0.1664, 0.8447, 0.1353], ["C", "2i", 0.1757, 0.3395, 0.3689], ["C", "2i", 0.1865, 0.2877, 0.762], ["C", "2i", 0.19, 0.6022, 0.8778], ["C", "2i", 0.2029, 0.6991, 0.1734], ["C", "2i", 0.2205, 0.142, 0.8], ["C", "2i", 0.2253, 0.6608, 0.7952], ["C", "2i", 0.2276, 0.1691, 0.4968], ["C", "2i", 0.3092, 0.2844, 0.4392], ["C", "2i", 0.3352, 0.6365, 0.9375], ["C", "2i", 0.3536, 0.1161, 0.5635], ["C", "2i", 0.352, 0.7053, 0.4825], ["C", "2i", 0.413, 0.7529, 0.7735], ["C", "2i", 0.4392, 0.2132, 0.1676], ["C", "2i", 0.4362, 0.8213, 0.4272], ["C", "2i", 0.4813, 0.2709, 0.0858], ["C", "2i", 0.4795, 0.6538, 0.5493], ["H", "2i", 0.0509, 0.8496, 0.6519], ["H", "2i", 0.0446, 0.5322, 0.8965], ["H", "2i", 0.0719, 0.9614, 0.8807], ["H", "2i", 0.0626, 0.1214, 0.4896], ["H", "2i", 0.1906, 0.6555, 0.4728], ["H", "2i", 0.3028, 0.8957, 0.0947], ["H", "2i", 0.3031, 0.5937, 1.0017], ["H", "2i", 0.322, 0.3402, 0.7215], ["H", "2i", 0.2911, 0.0265, 0.6079], ["H", "2i", 0.2942, 0.1422, 0.1853], ["H", "2i", 0.3671, 0.636, 0.1644], ["H", "2i", 0.3851, 0.0808, 0.7896], ["H", "2i", 0.4154, 0.564, 0.5932], ["H", "2i", 0.4448, 0.7981, 0.7097], ["N", "2i", 0.0638, 0.4891, 0.2677], ["N", "2i", 0.2101, 0.4768, 0.3294], ["Br", "2i", 0.2896, 0.2184, 0.0029], ["Cl", "2i", 0.2735, 0.8916, 0.3454]], "relaxed_in": "r²SCAN+rVV10", "starting_structure": "a measured one from the Crystallography Open Database"}, "ground_state": {"method": "r²SCAN+rVV10", "program": "our DFT code", "energy_above_hull_meV_per_atom": 283, "magnetic_order": "none"}, "notes_on_the_results": {"notes": ["VASP then ran HSE06 on two of the defect's structures and on the perfect cell, with the atoms held. Those are the states that were stable in r²SCAN or might become so, and the hybrid hasn't tested any other charge. The valence-band top is the perfect cell's highest level, moved by r²SCAN's step from its k-point to the true top, and the gap of 4.0 eV is HSE06's by our DFT code.", "As the Fermi level rises through the gap, the defect's charge goes from 0 to −1. (0/−1) lies 2.27 eV above the valence-band top and 1.75 eV below the conduction-band bottom. No positive state was found to be stable in the gap.", "Counting from the valence-band top, the study from r²SCAN+rVV10's energies, in the same gap, has (0/−1) at 2.20 eV.", "At a charge of −1, it has 1 C at 1.28 Å, where Cl had 1 C at 1.74 Å, and lies 0.5 Å off the site. At a charge of 0, with one unpaired electron and 65% of the atoms' spin on one O and three C, it has 1 C at 1.25 Å, where Cl had 1 C at 1.74 Å, and lies 0.4 Å off the site.", "HSE06 often makes so wide a gap too narrow, by a few tenths of an eV or, in the widest, by over 2 eV, so levels may lie further from one edge or both than is given, and one just inside the true gap may be missed.", "The remaining notes are on the crystal's structure and ground state.", "Its volume ends 7% smaller than in the measured structure from which it began. The calculation leaves out thermal and zero-point expansion."], "on_the_method": {"known_error": "Only two deep acceptors' levels were checked, which were 0.06 and 0.13 eV deeper than measured."}}, "run_times": {"this_property": ["Our DFT code, r²SCAN single point, 2 runs (78 atoms): 12 s (12 k-points) and 40 s (56 k-points) on 16 vCPUs (Intel Xeon).", "Our DFT code, r²SCAN single point with band energies, 4 runs (78 atoms): from 16 s (24 k-points, bands at 4 k-points) to 74 s (12 k-points, bands at 59 k-points) on 16 vCPUs (Intel Xeon), summing to 2.6 min.", "Our DFT code, HSE06 single point with band energies (78 atoms, 8 k-points, bands at 4 k-points): 5.5 min on 32 vCPUs (Intel Xeon).", "Our DFT code, r²SCAN DFPT Γ-point phonons, permittivity and Born charges with their ground state (78 atoms, 12 k-points, further k-points of its own for the field's response): 4.8 min on 16 vCPUs (Intel Xeon).", "pydefect, finite-size charge corrections, 10 runs: 2 to 4 s each on 4 vCPUs, summing to 27 s.", "Its runs, timed or not, include those on the perfect crystal, and the semilocal search for the defect's structures."]}}